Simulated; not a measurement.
{"formula": "Hf9TiIn2", "space_group": "P4/mmm", "property": "plasma frequency and Fermi velocity", "method": {"name": "r²SCAN", "program": "The DFT code and BoltzTraP2 26.3.1", "known_error": "In our tests on 28 metals, its plasma frequencies missed the measured ones by 13% in the median and were mostly too high, most of all in the magnets Fe and FeSn, at 1.7 and 2.6 times the measured."}, "notes": ["BoltzTraP2 interpolated the bands from 1320 irreducible k-points. The sums over the Fermi surface are at 300 K, without spin–orbit coupling. The plasma frequency is Drude's, unscreened. All electrons are taken to have one mean free path λ, which isn't calculated. Correlations that make electrons heavier are left out."], "values": {"plasma_frequency_eV": 2.33, "rms_fermi_velocity_1e5_m_per_s": 2.3, "resistivity_times_mean_free_path_1e-16_ohm_m2": 22.3, "lowest_plasma_frequency_eV": 2.05, "highest_plasma_frequency_eV": 2.46, "resistivity_times_mean_free_path_along_best_axis_1e-16_ohm_m2": 19.9, "resistivity_times_mean_free_path_along_worst_axis_1e-16_ohm_m2": 29.4}, "structure": {"cell": {"a": 4.409, "c": 13.239}, "sites": [["Hf", "1a", 0, 0, 0], ["Hf", "2e", 0, 0.5, 0.5], ["Hf", "2g", 0, 0, 0.3357], ["Hf", "4i", 0, 0.5, 0.1629], ["Ti", "1c", 0.5, 0.5, 0], ["In", "2h", 0.5, 0.5, 0.332]], "relaxed_in": "r²SCAN", "starting_structure": "a calculated one from the Alexandria database"}, "ground_state": {"method": "r²SCAN", "program": "dft", "energy_above_hull_meV_per_atom": 28, "magnetic_order": "none"}, "notes_on_the_results": {"notes": ["The plasma frequency is 2.46 eV in the ab plane and 2.05 along c, with a root mean square of 2.33. On their own k-mesh, these sums have 0.85 states per eV and atom at the Fermi level.", "The resistivity times λ is 19.9 × 10⁻¹⁶ Ω m² in the ab plane and 29.4 along c, with a harmonic mean of 22.3."]}, "run_times": {"this_property": ["r²SCAN single point with band energies, 9 runs (12 atoms, 243 k-points): from 13 s (bands at 44 k-points) to 1.7 min (bands at 1,320 k-points) on 16 vCPUs (Intel Xeon), summing to 6.4 min.", "BoltzTraP2, band interpolation and Boltzmann transport, 5 runs (12 atoms, 9 bands): from 3 s (44 irreducible k-points) to 18 s (1,320 irreducible k-points) on 4 vCPUs (Intel Xeon), summing to 35 s.", "Together these used 1.8 vCPU-hours."]}}